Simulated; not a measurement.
{"formula": "YThPd6", "space_group": "P4/mmm", "property": "relaxed structure and formation energy", "method": {"name": "r²SCAN", "program": "our DFT code", "known_error": "On alloys and other crystals with few anions or none in our tests, it missed measured formation enthalpies by 0.05 eV per atom and volumes by 1.5% on average. Its competing phases and elements may have used any of our builds. Put on one zero, their energies agreed within 0.13 meV per atom in nine of ten, but about one magnetic run in fifty ended in another state."}, "notes": ["A learned potential took the relaxation's first steps, and DFT finished it. No distortion of lower symmetry was looked for, except any that an order of spins or orbitals brings, so the crystal may be unstable against one.", "The values with spin–orbit coupling rest on a further run, with no atom moved. All the others leave it out. In our tests on ThN and ThTe, the coupling raised the formation energy by 0.01 eV per atom in our DFT code, but by 0.06 and 0.03 in VASP.", "The hull is built from a list of measured and predicted phases of these elements, in the same method. Most of those were relaxed by a learned potential and then loosely by DFT, which in a few left the potential's cell as it was.", "In our tests the cohesive energies of 22 transition metals missed by 0.4 eV per atom on average, and a compound carries its elements' errors in proportion.", "In our tests the cohesive energies of Th to Cm missed by up to 1 eV per atom.", "The states at the Fermi level are averaged over about 0.1 eV.", "A label such as Pd1 counts that element's sites, in the structure's order.", "The formation energy is relative to hcp Y (ferromagnetic in r²SCAN, unlike the real metal; the moments lower that metal by about 40 meV per Y atom), fcc Th and fcc Pd (ferromagnetic in r²SCAN, unlike the real metal; the moments lower that metal by about 10 meV per Pd atom).", "Our list of phases has no other structure of this formula, so none was compared.", "Thorium has no stable isotope, so this crystal is radioactive."], "values": {"formation_energy_eV_per_atom": -0.954, "energy_above_hull_meV_per_atom": 0, "cohesive_energy_eV_per_atom": 5.29, "band_gap_eV": 0.0, "states_at_fermi_level_per_eV_per_atom": 0.15, "unenhanced_sommerfeld_coefficient_mJ_per_K2_per_mol_of_atoms": 0.35, "density_g_per_cm3": 11.23, "volume_Å3_per_atom": 17.73, "magnetic_order": "none", "formation_energy_with_spin_orbit_eV_per_atom": -0.957, "band_gap_with_spin_orbit_eV": 0.0, "states_at_fermi_level_with_spin_orbit_per_eV_per_atom": 0.15, "dimensions_of_bonding": 3, "is_polar": false, "nearest_neighbours_Å": {"Pd–Pd": 2.92, "Y–Pd": 2.92, "Th–Pd": 2.93}, "neighbours": {"Y": "12 Pd (8 at 2.92 and 4 at 2.93 Å) [cuboctahedron]", "Th": "12 Pd at 2.93 Å [cuboctahedron]", "Pd1": "8 Pd at 2.92 Å and 4 Y at 2.93 Å [cuboctahedron]", "Pd2": "4 Th at 2.93 Å and 8 Pd at 2.93 Å [cuboctahedron]", "Pd3": "2 Y at 2.92 Å, 8 Pd (2 at 2.92 and 6 at 2.93 Å) and 2 Th at 2.93 Å [cuboctahedron]"}, "lowest_mixture_of_other_formulas": [{"formula": "YTh2Pd9", "space_group": "P4/mmm", "share_of_atoms": 0.5, "formation_energy_eV_per_atom": -0.957, "structure_is_from": "Alexandria"}, {"formula": "Y2ThPd9", "space_group": "P4/mmm", "share_of_atoms": 0.5, "formation_energy_eV_per_atom": -0.933, "structure_is_from": "Alexandria"}], "energy_above_that_mixture_meV_per_atom": -9}, "structure": {"cell": {"a": 4.144, "c": 8.26}, "sites": [["Y", "1a", 0, 0, 0], ["Th", "1b", 0, 0, 0.5], ["Pd", "1c", 0.5, 0.5, 0], ["Pd", "1d", 0.5, 0.5, 0.5], ["Pd", "4i", 0, 0.5, 0.2488]], "relaxed_in": "r²SCAN", "before_relaxation": {"source": "a calculated one from the Alexandria database", "space_group": "P4/mmm", "cell": {"a": 4.176, "c": 8.324}, "sites": [["Y", "1a", 0, 0, 0], ["Th", "1b", 0, 0, 0.5], ["Pd", "1c", 0.5, 0.5, 0], ["Pd", "1d", 0.5, 0.5, 0.5], ["Pd", "4i", 0, 0.5, 0.2494]]}}, "notes_on_the_results": {"notes": ["The relaxed crystal is itself among the listed phases, one built by analogy with a form of CeYPd₆.", "No lower state came from starting with parallel spins."]}, "run_times": {"relaxation_and_ground_state": ["The learned potential PET-MAD, first guess at the structure, which DFT may not use (8 atoms): 10 s on 4 vCPUs (Intel Xeon).", "Our DFT code, r²SCAN single point, 5 runs (8 atoms): from 11 s (216 k-points, spin-polarised, light settings) to 18 s (64 k-points, spin-polarised) on 4 vCPUs (Intel Xeon), summing to 70 s.", "Our DFT code, r²SCAN relaxation (8 atoms, 294 k-points, 5 steps): 21 s on 4 vCPUs (Intel Xeon).", "Our DFT code, r²SCAN relaxation (8 atoms, 576 k-points, 4 steps): 10 s on 16 vCPUs (Intel Xeon).", "Our DFT code, r²SCAN single point with band energies (8 atoms, 294 k-points, bands at 160 k-points): 28 s on 4 vCPUs (Intel Xeon).", "Our DFT code, r²SCAN single point with density of states (8 atoms, 128 k-points, 1,024-point k-mesh for the density of states): 17 s on 4 vCPUs (Intel Xeon).", "Our DFT code, r²SCAN+SOC single point with density of states (8 atoms, 128 k-points, 1,024-point k-mesh for the density of states): 21 s on 16 vCPUs (Intel Xeon).", "Together these used 18 vCPU-minutes."]}}